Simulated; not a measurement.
{"formula": "C18H14N2", "space_group": "C2/c", "property": "relaxed structure and formation energy", "method": {"name": "r²SCAN+rVV10", "program": "dft", "known_error": "On molecular and organic crystals with hydrogen in our tests, none with a Hubbard U, it put 14 formation energies 0.1 eV per atom below their measured enthalpies, and made volumes 5% too small, on average. Its competing phases and elements may have used any of our builds. Put on one zero, their energies agreed within 0.13 meV per atom in nine of ten, but about one magnetic run in fifty ended in another state."}, "notes": ["The hull is built from a list of measured and predicted phases of these elements, in the same method. Most of those were relaxed by a learned potential and then loosely by DFT, which in a few left the potential's cell as it was.", "The formation energy leaves out zero-point energy, which matters with so much hydrogen.", "The cohesive energy is relative to free atoms, and not to free molecules.", "An organic compound can lie far above the hull and still keep, since its bonds change only over high barriers.", "The groups are judged by their atoms' distances, and leave out bonds to metals.", "A label such as C1 counts that element's sites, in the structure's order.", "The formation energy is relative to graphite, H₂ molecules and N₂ molecules.", "Our list of phases has no other structure of this formula, so none was compared."], "caution": "Some of these results are doubtful; see the notes after them.", "structure": {"cell": {"a": 26.872, "b": 6.681, "c": 7.18, "beta": 89.63}, "sites": [["C", "8f", 0.013, 0.2023, 0.0212], ["C", "8f", 0.0357, 0.1489, 0.5491], ["C", "8f", 0.0468, 0.0626, 0.0688], ["C", "8f", 0.1141, 0.2669, 0.6472], ["C", "8f", 0.1309, 0.3789, 0.7996], ["C", "8f", 0.1483, 0.1469, 0.5488], ["C", "8f", 0.18, 0.3654, 0.857], ["C", "8f", 0.1975, 0.1383, 0.6049], ["C", "8f", 0.2137, 0.2456, 0.7593], ["H", "8f", 0.021, 0.3604, 0.0393], ["H", "8f", 0.0822, 0.1074, 0.1267], ["H", "8f", 0.1044, 0.4733, 0.8724], ["H", "8f", 0.1365, 0.0663, 0.4254], ["H", "8f", 0.1918, 0.4515, 0.977], ["H", "8f", 0.2236, 0.0488, 0.525], ["H", "8f", 0.2524, 0.2385, 0.8003], ["N", "8f", 0.0652, 0.2962, 0.5928]], "relaxed_in": "r²SCAN+rVV10", "before_relaxation": {"source": "a measured one from the Crystallography Open Database", "space_group": "C2/c", "cell": {"a": 27.48, "b": 6.773, "c": 7.421, "beta": 92.03}, "sites": [["C", "8f", 0.0135, 0.1986, 0.027], ["C", "8f", 0.0355, 0.1497, 0.5427], ["C", "8f", 0.0466, 0.0597, 0.0686], ["C", "8f", 0.1135, 0.2671, 0.6368], ["C", "8f", 0.1298, 0.3711, 0.789], ["C", "8f", 0.1465, 0.1549, 0.5417], ["C", "8f", 0.1781, 0.3577, 0.8486], ["C", "8f", 0.195, 0.1459, 0.6012], ["C", "8f", 0.2107, 0.2464, 0.7544], ["H", "8f", 0.022, 0.334, 0.044], ["H", "8f", 0.0793, 0.093, 0.118], ["H", "8f", 0.1066, 0.449, 0.854], ["H", "8f", 0.1358, 0.086, 0.429], ["H", "8f", 0.1881, 0.43, 0.961], ["H", "8f", 0.2183, 0.067, 0.528], ["H", "8f", 0.2463, 0.239, 0.796], ["N", "8f", 0.0646, 0.2967, 0.5775]]}}, "values": {"formation_energy_eV_per_atom": 0.056, "energy_above_hull_meV_per_atom": 217, "cohesive_energy_eV_per_atom": 5.27, "band_gap_eV": 1.7, "gap_is_direct": false, "least_direct_gap_eV": 1.73, "density_g_per_cm3": 1.33, "volume_Å3_per_atom": 9.48, "magnetic_order": "none", "covalent_groups_of_non_metals_per_formula_unit": {"C18H14N2": 1}, "dimensions_of_bonding": 0, "is_polar": false, "nearest_neighbours_Å": {"C–H": 1.08, "C–N": 1.3}, "neighbours": {"C1, C3, C5, C6, C7, C8 and C9": "1 H at 1.08 to 1.09 Å and 2 C at 1.35 to 1.45 Å (C–C–C 119 to 122°)", "C2 and C4": "1 N at 1.30 to 1.39 Å and 2 C at 1.40 to 1.45 Å", "H1, H2, H3, H4, H5, H6 and H7": "1 C at 1.08 to 1.09 Å", "N": "2 C at 1.30 and 1.39 Å (123° apart)"}, "lowest_mixture_of_other_formulas": [{"formula": "C", "share_of_atoms": 0.471}, {"formula": "CH4", "space_group": "I-43m", "share_of_atoms": 0.294, "formation_energy_eV_per_atom": -0.258, "structure_is_from": "the Materials Project"}, {"formula": "NH3", "space_group": "P2_13", "share_of_atoms": 0.235, "formation_energy_eV_per_atom": -0.365, "structure_is_from": "the Materials Project"}], "energy_above_that_mixture_meV_per_atom": 217}, "measured": ["Measured at an unlisted temperature: a = 27.480 Å, b = 6.773 Å, c = 7.421 Å and β = 92.03° (Gawlicka-Chruszcz and Stadnicka, Acta Crystallographica C, 2002; COD 2012821). The relaxed volume is 6.6% smaller. In the measured cell, the relaxed fractional coordinates put every atom but H within 0.12 Å of its measured place, and every H within 0.23 Å. A measured place of H is often rough, above all where it was found with X-rays, which hardly see H and put it too near the atom that it is bonded to."], "notes_on_the_results": {"notes": ["DFT reaches this structure both by itself and after a learned potential has taken the relaxation's first steps. No distortion of lower symmetry was looked for, except any that an order of spins or orbitals brings, so the crystal may be unstable against one.", "Its volume ends 7% smaller than in the measured structure from which it began. The calculation leaves out thermal and zero-point expansion.", "The strongest bonds, judged by their lengths, form separate C₁₈H₁₄N₂ groups, and the shortest contact between those is H–H at 2.25 Å. Between atoms other than H it is C–C at 3.35 Å.", "No moments survive from a start with parallel spins.", "The band gap is indirect, from the zone-boundary point k = (0.5, 0.5, 0) to Γ. The least direct gap lies at Γ. Here k is in the reciprocal axes of the conventional cell.", "In our tests on crystals of molecules, so narrow a gap in r²SCAN+rVV10 was typically 25 to 40% narrower than HSE06's, which may itself be too narrow."]}, "run_times": {"relaxation_and_ground_state": ["The learned potential PET-MAD, first guess at the structure, which DFT may not use (68 atoms): 33 s on 4 vCPUs (AMD EPYC).", "r²SCAN+rVV10 single point, 2 runs (68 atoms, 15 k-points, spin-polarised): 13 to 21 s each on 16 vCPUs (Intel Xeon).", "r²SCAN+rVV10 relaxation, 4 runs (68 atoms): from 15 s (25 k-points, 2 steps) to 37 s (15 k-points, 14 steps) on 16 vCPUs (Intel Xeon), summing to 98 s.", "r²SCAN+rVV10 single point with band energies, 4 runs (68 atoms, 25 k-points): from 14 s (bands at 15 k-points) to 33 s (bands at 53 k-points) on 16 vCPUs (Intel Xeon), summing to 91 s.", "Together these used 62 vCPU-minutes."]}}